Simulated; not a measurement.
{"formula": "BiGaO3", "space_group": "Pcca", "property": "band gap's change with temperature", "method": {"name": "the non-adiabatic theory of Allen, Heine and Cardona, with r²SCAN's electrons and harmonic phonons from displaced atoms in a supercell, and a learned potential's thermal expansion", "program": "VASP 6.6.1, with our DFT code for the Born charges, the electronic permittivity and the expansion's effect on the gap; UPET 0.3.1 for the learned potentials; phonopy 4.13.0 to test the phonons; and our own scripts for the force constants, the longest polar waves, Fröhlich's estimate and the expansion", "known_error": "In our tests on tetrahedral group IV, III–V and II–VI semiconductors, 12 slopes near 300 K were typically 12% off measurement, mostly too gentle, and 15 zero-point shifts 40% off (most against the values in Miglio et al., arXiv:2011.12765), mostly too large in size, but other crystals may err far more: in LiH the method missed nearly all of the gap's measured fall from 0 to 300 K."}, "notes": ["Each shift, and each change of the cell, is from the static crystal, whose atoms are at rest. A band edge's shift is positive upward in energy. The edges' wave vectors are the ground state's, and a real or warm crystal may order its valleys otherwise. Excitons, spin–orbit coupling and the phonons' anharmonicity are left out.", "The thermal expansion is by the quasi-harmonic approximation to first order, in the learned potential PET-OMAD, on a structure that the potential relaxed and DFT didn't. Its strains are put on the cell that is given, and DFT gives their effect on the gap.", "Such potentials' expansions are typically 10 to 20% off measurement, and sometimes far more, and they often err on which axis expands more.", "The phonons were calculated in one supercell, of 80 atoms and with one wave vector for its electrons, and interpolated to a mesh of 14×16×8, with a correction for longer polar waves.", "A broadening of the levels by 20 meV leaves the polar phonons' part of the slope unsure by about 20%, and usually too steep.", "With Bi, spin–orbit coupling can change an edge and its shift.", "Fröhlich's binding, αħω, is what the field of the polar phonons alone would give a carrier at its band edge, and is only for comparison. Its mass is the square of the mean of √m over directions and over the edge's bands, a polar phonon's energy from the edge.", "A band edge's k is in the reciprocal vectors of the cell that is given.", "The gap at 300 K is the ground state's gap without spin–orbit coupling plus the shift, so it has that gap's error.", "The remaining notes are on the crystal's structure and ground state.", "The measured crystal that matches it was made under high pressure, and may be only metastable at normal pressure.", "With spin–orbit coupling a gap in r²SCAN is usually too narrow, so it needn't be nearer the real one than the gap without."], "caution": "Some of these results are doubtful; see the notes after them.", "structure": {"cell": {"a": 5.433, "b": 5.14, "c": 9.969}, "sites": [["Bi", "4d", 0.25, 0, 0.1106], ["Ga", "4e", 0.25, 0.5, 0.3573], ["O", "4c", 0, 0.3624, 0.25], ["O", "8f", 0.0973, 0.2311, 0.9479]], "relaxed_in": "r²SCAN", "starting_structure": "a measured one from the Crystallography Open Database"}, "values": {"slope_at_300_K_meV_per_K": -0.53, "zero_point_shift_meV": -298, "shift_at_300_K_meV": -385, "change_from_0_to_300_K_meV": -87, "band_gap_at_300_K_in_r²SCAN_eV": 2.02, "by_vibrations_at_a_fixed_lattice": {"slope_at_300_K_meV_per_K": -0.54, "zero_point_shift_meV": -297, "shift_at_300_K_meV": -387}, "by_thermal_expansion": {"slope_at_300_K_meV_per_K": 0.01, "zero_point_shift_meV": -1, "shift_at_300_K_meV": 2}, "valence_edge_at_a_fixed_lattice": {"at": "a point near k = (0.3, 0, 0)", "slope_at_300_K_meV_per_K": 0.33, "zero_point_shift_meV": 183, "shift_at_300_K_meV": 240}, "conduction_edge_at_a_fixed_lattice": {"at": "the zone-boundary point k = (0, 0.5, 0)", "slope_at_300_K_meV_per_K": -0.21, "zero_point_shift_meV": -114, "shift_at_300_K_meV": -147}, "frohlich_coupling": {"hole": 4.2, "electron": 2.1}, "frohlich_binding_meV": {"hole": 170, "electron": 85}, "frohlich_mass_m_e": {"hole": 1.4, "electron": 0.36}, "mean_electronic_permittivity": 4.8, "mean_static_permittivity": 30.2, "mean_polar_phonon_meV": 41, "mean_phonon_meV": 39, "rms_displacement_along_one_axis_pm": {"O": {"0 K": 6.1, "300 K": 10.7}, "Ga": {"0 K": 3.8, "300 K": 7.8}, "Bi": {"0 K": 3.2, "300 K": 8.5}}, "volume_change_in_a_learned_potential_percent": {"0 K": 0.55, "300 K": 0.62}, "axes_change_at_300_K_in_a_learned_potential_percent": {"a": 0.18, "b": 0.46, "c": -0.02}}, "ground_state": {"method": "r²SCAN", "program": "our DFT code", "energy_above_hull_meV_per_atom": 16, "band_gap_eV": 2.4, "band_gap_with_spin_orbit_eV": 2.21, "magnetic_order": "none"}, "notes_on_the_results": {"notes": ["Relaxed again for the vibrations, in the same cell, the atoms move by up to 0.01 Å.", "A second learned potential, PET-MAD, gives its own expansion, likewise of a structure that it relaxed, which moves the gap by 0 meV at 0 K and +4 meV at 300 K, with a slope of +0.013 meV/K.", "Halving that mesh moves the shifts at 0 and 300 K by 27 and 14 meV, and the slope by 0.06 meV/K.", "A few long sound waves come out imaginary or next to zero from the interpolation, and the imaginary ones are left out.", "In VASP's runs for the vibrations, the gap between the wave vectors of the ground state's edges is 2.37 eV before any shift.", "The remaining notes are on the crystal's structure and ground state.", "Only estimates put some other structures of this formula higher, so one may still be lower. They rest partly on a stored DFT result in our DFT code's r²SCAN+rVV10, shifted by a fit to the scale of our DFT code's r²SCAN, and partly on a structure that a learned potential relaxed, and DFT didn't.", "Without spin–orbit coupling, a wide gap in r²SCAN of an oxide of Bi is typically within about 10% of the measured edge of absorption."]}, "run_times": {"this_property": ["Our DFT code, r²SCAN single point, 8 runs (20 atoms): from 17 s (72 k-points) to 26 s (144 k-points) on 4 vCPUs (AMD EPYC), summing to 3.1 min.", "Our DFT code, r²SCAN DFPT permittivity and Born charges with their ground state (20 atoms, 72 k-points, further k-points of its own for the field's response): 23 s on 16 vCPUs (AMD EPYC).", "The learned potential PET-OMAD, relaxation, and quasi-harmonic phonons in supercells (20-atom unit cell): 4.9 min on 4 vCPUs (AMD EPYC).", "Our DFT code, r²SCAN single point with band energies, 9 runs (20 atoms, 36 k-points): from 12 s (bands at 4 k-points) to 18 s (bands at 23 k-points) on 4 vCPUs (AMD EPYC), summing to 2.4 min.", "The learned potential PET-MAD, relaxation, and quasi-harmonic phonons in supercells (20-atom unit cell): 5.7 min on 4 vCPUs (AMD EPYC)."]}}